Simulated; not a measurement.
{"formula": "AuAlSe2", "space_group": "Ibam", "property": "point defect", "of": {"defect": "As on Se's site"}, "method": {"name": "HSE06 supercell at one k-point, with the atoms held where r²SCAN+rVV10 left them after a search in PBEsol, and corrected for its size", "program": "VASP 6.6.1, with our DFT code for the band gap and the permittivities, and pydefect 0.10.1 for the correction"}, "notes": ["Charges from +1 to −1 were calculated, in a supercell of 48 atoms whose images lie 11.3 Å apart. There, at one mean-value k-point, away from Γ, VASP relaxed nine defect structures with PBEsol, and then, with r²SCAN+rVV10, the best at each charge that the defect held. A relaxation stops, often at its first step in the second functional, once it is predicted to gain under 4 meV more in the first or 8 meV in the second, and that gain is counted. One that runs out of steps may have up to 50 meV left. The size correction (after Kumagai and Oba) uses a static permittivity of 5.9 to 9.5 by axis.", "Only the nearest neighbours are listed, so longer bonds may be left out.", "A shallow level's depth isn't the hybrid's own, since the model takes its mass and permittivity from the study in r²SCAN.", "The remaining notes are on the crystal's structure and ground state.", "The gap in r²SCAN+rVV10 is typically 20 to 30% too narrow, by our tests.", "With spin–orbit coupling a gap in r²SCAN+rVV10 is usually too narrow, so it needn't be nearer the real one than the gap without."], "caution": "The crystal's structure or ground state is in some doubt; see the notes after the results.", "structure": {"cell": {"a": 6.598, "b": 9.407, "c": 6.189}, "sites": [["Au", "4c", 0, 0, 0], ["Al", "4b", 0.5, 0, 0.25], ["Se", "8j", 0.1911, 0.3551, 0]], "relaxed_in": "r²SCAN+rVV10", "starting_structure": "a guess, made by putting other elements into another crystal's structure, and relaxing or resizing it with learned potentials"}, "values": {"host_band_gap_eV": 2.03, "stable_charges": [0, -1], "transition_levels": [{"charges": "0/-1", "above_valence_band_eV": 0.07, "below_conduction_band_eV": 1.97, "kind": "shallow acceptor"}]}, "ground_state": {"method": "r²SCAN+rVV10", "program": "our DFT code", "energy_above_hull_meV_per_atom": 1, "magnetic_order": "none"}, "notes_on_the_results": {"notes": ["VASP then ran HSE06 on three of the defect's structures and on the perfect cell, with the atoms held. Those are the states that were stable in r²SCAN or might become so, and the hybrid hasn't tested any other charge. The valence-band top is the perfect cell's highest level, moved by r²SCAN's step from its k-point to the true top, and the gap of 2.0 eV is HSE06's by our DFT code. These values leave out spin–orbit coupling, which narrows the ground state's gap by 0.13 eV.", "As the Fermi level rises through the gap, the defect's charge goes from 0 to −1. (0/−1) is shallow: no deeper state of its hole was found, and a hydrogen-like model with a calculated band mass of 0.31 free-electron masses binds it by roughly 0.066 eV. No positive state was found to be stable in the gap.", "Counting from the valence-band top, the study from r²SCAN+rVV10's energies, in the same gap, has (0/−1) shallow, about 0.066 eV from the valence-band top by a hydrogen-like model.", "At a charge of −1, it has 2 Al at 2.42 Å and 1 Au at 2.46 Å, where Se had 2 Al at 2.42 Å and 1 Au at 2.45 Å, and lies 0.3 Å off the site.", "The remaining notes are on the crystal's structure and ground state.", "Only estimates put some other structures of this formula higher, so one may still be lower. They rest partly on a stored DFT result in our DFT code's r²SCAN+D4, shifted by a fit to the scale of our DFT code's r²SCAN+rVV10, and partly on a structure that a learned potential relaxed, and DFT didn't."], "on_the_method": {"known_error": "Only two deep acceptors' levels were checked, which were 0.06 and 0.13 eV deeper than measured."}}, "run_times": {"this_property": ["Our DFT code, r²SCAN single point, 2 runs (8 atoms): 5 s (48 k-points) and 9 s (192 k-points) on 4 vCPUs (AMD EPYC).", "Our DFT code, r²SCAN single point with band energies, 5 runs (8 atoms, 48 k-points): from 5 s (bands at 7 k-points) to 16 s (bands at 76 k-points) on 4 vCPUs (AMD EPYC), summing to 38 s.", "Our DFT code, HSE06 single point with band energies (8 atoms, 48 k-points, bands at 2 k-points): 20 s on 16 vCPUs (AMD EPYC).", "Our DFT code, r²SCAN single point with band energies (8 atoms, 5×5×5 k-mesh, bands at 4 k-points): 9 s on 4 vCPUs (Intel Xeon).", "Our DFT code, r²SCAN DFPT Γ-point phonons, permittivity and Born charges with their ground state (8 atoms, 72 k-points, further k-points of its own for the field's response): 40 s on 16 vCPUs (Intel Xeon).", "pydefect, finite-size charge corrections, 15 runs: 2 to 4 s each on 4 vCPUs (Intel Xeon), summing to 50 s.", "Its runs, timed or not, include those on the perfect crystal, and the semilocal search for the defect's structures."]}}